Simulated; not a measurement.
{"formula": "Ag3In", "space_group": "I4/mmm", "property": "electric field gradients and quadrupole couplings", "method": {"name": "r²SCAN", "program": "dft", "known_error": "In our tests on 74 crystals, 83 quadrupole couplings of various elements lay typically 10% from the measured ones, and within 25% four times in five, though small ones can be far off."}, "notes": ["Spin–orbit coupling is left out, which can move the gradients at and beside In. In our tests it moved some heavy elements' by next to nothing, and Bi's in Bi₂Se₃ by over half."], "caution": "Some of these results are doubtful; see the notes after them.", "values": {"sites": null}, "structure": {"cell": {"a": 4.19, "c": 16.713}, "sites": [["Ag", "4c", 0, 0.5, 0], ["Ag", "4d", 0, 0.5, 0.25], ["Ag", "4e", 0, 0, 0.1236], ["In", "4e", 0, 0, 0.374]], "relaxed_in": "r²SCAN", "starting_structure": "a calculated one from the Alexandria database"}, "ground_state": {"method": "r²SCAN", "program": "dft", "energy_above_hull_meV_per_atom": 10, "magnetic_order": "none"}, "notes_on_the_results": {"notes": ["The gradients are for atoms at rest. Vzz is the tensor's principal value of largest size, in 10²¹ V/m², and η its asymmetry. C_Q is the size of eQVzz/h, for ¹¹⁵In, which has spin 9/2 and Q = +772 mb (Stone, IAEA, INDC(NDS)-0833, 2021). A site's number counts its element's sites in the structure's order. None is given as a value, since a gradient at In didn't settle.", "The gradient at In didn't settle, since its Vzz of about +0.14 changes by 0.12 on a coarser mesh of k-points.", "Vzz at other sites: Ag1 −3.30, Ag2 +1.17, Ag3 −2.39.", "At another element's site that isn't called unsure, a coarser mesh of k-points may change the gradient by up to a quarter, or by 0.04 × 10²¹ V/m² where it is small.", "The remaining notes are on the crystal's structure and ground state.", "The crystal lies 10 meV per atom above another structure of this formula, one built by analogy with a form of Au₃In, in space group Pmmn."]}, "run_times": {"this_property": ["r²SCAN single point with electric field gradients (8 atoms, 2,700 k-points): 19 s on 16 vCPUs (Intel Xeon).", "r²SCAN single point with electric field gradients (8 atoms, 1,600 k-points): 32 s on 4 vCPUs (Intel Xeon).", "Together these used 7.2 vCPU-minutes."]}}